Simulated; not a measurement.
{"formula": "Sr3AsN", "space_group": "P2_1/m", "property": "spin–orbit splittings at the band edges", "method": {"name": "r²SCAN with spin–orbit coupling", "program": "dft", "known_error": "In our tests on 11 semiconductors with no atom heavier than tellurium, r²SCAN's split-off energies were typically 5% under the measured ones (in Carrier and Wei, arXiv:cond-mat/0403409), while its gaps are usually too narrow, and its spin splittings have had only one test against measurement (Sakano et al., arXiv:1205.3005)."}, "notes": ["The bands, and so the gap, were made self-consistent with spin–orbit coupling, with no atom moved.", "The crystal has an inversion, which with time reversal keeps every level twofold, so no band's spins are split.", "Coordinates of k are in the reciprocal axes of the conventional cell."], "caution": "The crystal's structure or ground state is in some doubt; see the notes after the results.", "structure": {"cell": {"a": 7.312, "b": 5.266, "c": 8.375, "beta": 104.94}, "sites": [["Sr", "2e", 0.0112, 0.25, 0.1317], ["Sr", "2e", 0.3345, 0.25, 0.8483], ["Sr", "2e", 0.7074, 0.25, 0.6254], ["As", "2e", 0.4816, 0.25, 0.2486], ["N", "2e", 0.0044, 0.25, 0.8349]], "relaxed_in": "r²SCAN+rVV10", "starting_structure": "a calculated one from the Alexandria database"}, "values": {"r²SCAN_gap_without_the_coupling_eV": 0.67, "r²SCAN_gap_with_the_coupling_eV": 0.67, "valence_top_at": "zone-boundary point k = (0.5, 0, 0)", "conduction_bottom_at": "Γ", "valence_spin_splitting_meV": 0, "valence_spin_splitting_coefficient_α_eV_Å": 0, "conduction_spin_splitting_meV": 0, "conduction_spin_splitting_coefficient_α_eV_Å": 0}, "ground_state": {"method": "r²SCAN+rVV10", "program": "dft", "energy_above_hull_meV_per_atom": 130, "magnetic_order": "none"}, "notes_on_the_results": {"notes": ["Without the coupling, neither edge is a threefold level that lies clear of the other bands, so no split-off energy is given.", "The remaining notes are on the crystal's structure and ground state.", "The crystal lies 130 meV per atom above another structure of this formula, one built by analogy with a form of Ca₃AsN, in space group Pnma.", "At its size, the gap in r²SCAN+rVV10 is typically 20 to 40% too narrow, by our tests, and can be under half the real one."]}, "run_times": {"this_property": ["r²SCAN single point, 2 runs (10 atoms): 8 s (36 k-points) and 20 s (120 k-points) on 4 vCPUs (Intel Xeon).", "r²SCAN single point with band energies (10 atoms, 80 k-points, bands at 134 k-points): 5 s on 16 vCPUs (AMD EPYC).", "r²SCAN single point with band energies (10 atoms, 80 k-points, bands at 10 k-points): 17 s on 4 vCPUs (Intel Xeon).", "r²SCAN+SOC single point with band energies (10 atoms, 54 k-points, with a search for the band edges over many further k-points): 20 s on 16 vCPUs (Intel Xeon).", "Together these used 9.7 vCPU-minutes."]}}